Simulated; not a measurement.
{"formula": "Fr2NiF4", "space_group": "I4/mmm", "property": "refractive index and optical absorption", "method": {"name": "r²SCAN+U by independent particles, moved to HSE06's gap, without excitons, local fields, phonons or spin–orbit coupling", "program": "dft", "known_error": "We have no test on magnets, and in our tests on 54 other crystals with direct gaps over 1.2 eV, it missed the refractive index measured below the gap by 3% on average."}, "notes": ["In a magnet one shift for all transitions is crude, and those within an ion's own shell, which colour many such crystals, are missing.", "Spin–orbit coupling, which is left out, narrows the band gap by an estimated 0.08 eV, and may move the onsets by as much.", "The onsets share the error of HSE06's gap. In our tests on 44 magnetic insulators of 3d metals, HSE06 missed the measured gap, mostly an edge of absorption, by 0.7 eV on average, and was usually too wide.", "The remaining notes are on the crystal's structure and ground state.", "Nearly all the compounds of Fr from which the hull is built are copies of like elements' compounds, so a missing competing phase is likelier than usual.", "In our tests on five chlorides and bromides, the gap in r²SCAN with a U was up to 1.5 eV too narrow. We have tested no fluoride, whose gap may be several eV too narrow.", "r²SCAN+U can choose the wrong magnetic order, or give one to a crystal that really has none."], "structure": {"cell": {"a": 4.257, "c": 15.151}, "sites": [["Fr", "4e", 0, 0, 0.3519], ["Ni", "2a", 0, 0, 0], ["F", "4c", 0, 0.5, 0], ["F", "4e", 0, 0, 0.1298]], "relaxed_in": "r²SCAN+U (U = 2.4 eV on Ni)", "starting_structure": "a guess, made by putting other elements into another crystal's structure, with its cell estimated from like compounds, by learned potentials and a fit to DFT's volumes"}, "values": {"refractive_index_at_long_wavelengths": 1.63, "electronic_permittivity": 2.65, "refractive_index_at_589_nm": 1.64, "birefringence_at_long_wavelengths": 0.001, "birefringence_at_589_nm": 0.002, "abbe_number": 68, "onset_of_direct_absorption_at_1_per_μm_eV": 6.08, "onset_above_band_gap_eV": 0.11, "onset_of_direct_absorption_at_10_per_μm_eV": 6.14, "direct_absorption_at_589_nm_per_μm": 0, "efficiency_of_an_ideal_solar_cell_0.5_μm_thick_by_direct_absorption_percent": 0.0}, "ground_state": {"method": "r²SCAN+U", "program": "dft", "energy_above_hull_meV_per_atom": 9, "magnetic_order": "antiferromagnetic"}, "notes_on_the_results": {"notes": ["Every transition is moved up by 1.09 eV, which makes the least direct gap 6.05 eV, as in HSE06. The band gap in HSE06 is 5.97 eV, and without phonons nothing is absorbed between the two.", "The transition across r²SCAN+U's least direct gap is forbidden or nearly so: its Kane energy 2|p|²/m is under 0.01 eV. The first transition at that point whose mean Kane energy is 1 eV or more lies 2.93 eV higher. But absorption is strong just above that gap, so the transition across the least direct gap doesn't describe the edge.", "Some polarisation reaches 1 per μm at 6.07 eV, and at 7.08 eV all of them do, a spread of 1.01 eV. By axis, it is first reached at 6.08 eV across c and 7.08 eV along c. In between, the strongest absorption falls back to 0.43 per μm, at 6.66 eV.", "Up to 13 eV, the mean ε₂, smoothed by 0.1 eV, has peaks of 0.35 at 6.2 eV, 0.54 at 7.2 eV, 2.5 at 10.8 eV and 4.3 at 12.7 eV."]}, "run_times": {"this_property": ["HSE06 single point with band energies (14 atoms, 3×3×3 k-mesh, bands at 6 k-points, spin-polarised): 38 s on 32 vCPUs (Intel Xeon).", "r²SCAN+U single point with independent-particle optics, 2 runs (14 atoms, 144 k-points, spin-polarised): 65 s (1 k-point for the optics, 42 empty bands) and 19 min (64 empty bands, k·p interpolation between the k-points) on 16 vCPUs (Intel Xeon).", "Together these used 5.7 vCPU-hours."]}}